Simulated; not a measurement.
{"formula": "Sr2RuGa", "space_group": "R3m", "property": "one free layer's structure and bands, and the energy to peel it off the crystal", "method": {"name": "r²SCAN+rVV10", "program": "dft", "known_error": "Layers with moments or a Hubbard U are all but untested against measurement, and in our tests of r²SCAN+rVV10 on others its exfoliation energies lay within the wide scatter of measurements for three crystals and 35% under the one measurement for a fourth, and of gapless layers only graphene has been compared, whose work function it put 0.3 eV too low."}, "notes": ["The layer's values leave out spin–orbit coupling.", "The free layer keeps the order of spins that it has within the crystal, though the crystal as a whole is antiferromagnetic, and no other was tried.", "r²SCAN can give a metal moments that the real one lacks, so the layer's may be false, and so may the bands that it has with them.", "The crystal's spins or orbitals distort it. The bulk structure given here averages that out, but the layer keeps it, and its strain and contacts are counted from the distorted crystal.", "The layer was relaxed with about 14 Å of vacuum between its images, keeping its symmetry, and wasn't tested for distortions or unstable vibrations. Its cell is converged to about 0.3% by its stress, with any steps made between relaxations in fixed cells.", "The space group and the ground state are the bulk crystal's, as are the sizes of the errors in the later notes, though their warnings about the method hold for the layer too."], "caution": "Some of these results are doubtful; see the notes after them.", "structure": {"free_layer": {"layer_group_in_its_standard_setting": "p-6m2", "cell": {"a": 4.311, "b": 4.311, "gamma": 120.0}, "columns": ["element", "x", "y", "height_Å"], "atoms": [["Sr", 0.6667, 0.3333, -2.018], ["Sr", 0.6667, 0.3333, 2.018], ["Ru", 0.0, 0.0, 0.0], ["Ga", 0.3333, 0.6667, 0.0]], "relaxed_in": "r²SCAN+rVV10"}, "bulk_crystal": {"cell": {"a": 4.265, "c": 24.538}, "sites": [["Sr", "3a", 0, 0, 0], ["Sr", "3a", 0, 0, 0.1712], ["Ru", "3a", 0, 0, 0.4187], ["Ga", "3a", 0, 0, 0.7523]], "relaxed_in": "r²SCAN+rVV10", "starting_structure": "a calculated one from the Alexandria database"}}, "values": {"exfoliation_energy_meV_per_Å2": 41.1, "exfoliation_energy_meV_per_atom": 162, "layer_band_gap_eV": 0.0, "layer_states_at_fermi_level_per_eV_per_atom": 0.55, "layer_work_function_eV": 2.81, "layer_magnetic_order": "ferromagnetic", "layer_net_moment_μB_per_formula_unit": 0.43, "layer_thickness_between_outermost_nuclei_Å": 4.04, "layer_strain_when_freed_percent": {"least": 0.9, "greatest": 1.3}, "layer_spacing_in_the_crystal_Å": 8.18, "shortest_contact_between_layers_Å": 4.67}, "ground_state": {"method": "r²SCAN+rVV10", "program": "dft", "energy_above_hull_meV_per_atom": 59, "magnetic_order": "antiferromagnetic"}, "notes_on_the_results": {"notes": ["Those differ slightly, which adds to the error of any difference between the runs, and can by itself fail a check.", "The shortest contact between the crystal's layers is Sr–Sr, which may be partly a chemical bond, unlike those in the van der Waals crystals of our tests.", "The remaining notes are on the crystal's structure and ground state.", "Only some starts reach its moments, and DFT often gives such a metal moments that the real one lacks, so this one's may not be real.", "In its magnetic order, a distortion strains the crystal by up to 0.2%, which is averaged out in the structure that is given."]}, "run_times": {"this_property": ["r²SCAN+rVV10 single point, 3 runs (8 atoms, 832 k-points, spin-polarised): 1.9 to 2.4 min each on 16 vCPUs (AMD EPYC), summing to 6.3 min.", "r²SCAN+rVV10 single point, 2 runs (8 atoms, 104 k-points, spin-polarised, cell with vacuum): 3.8 to 9.3 min each on 16 vCPUs (AMD EPYC).", "r²SCAN+rVV10 single point (4 atoms, 169 k-points, spin-polarised, cell with vacuum): 96 s on 4 vCPUs (AMD EPYC).", "r²SCAN+rVV10 relaxation in a fixed cell, 4 runs (8 atoms, 104 k-points, spin-polarised, cell with vacuum): from 2.5 min to 3.7 min (both of those: 3 steps) on 16 vCPUs (AMD EPYC), summing to 12 min.", "r²SCAN+rVV10 single point with band energies (4 atoms, 169 k-points, bands at 90 k-points, spin-polarised, cell with vacuum): 44 s on 16 vCPUs (AMD EPYC).", "Together these used 8.7 vCPU-hours."]}}